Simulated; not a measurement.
{"formula": "Hg2BrF2", "space_group": "P-1", "property": "refractive index and optical absorption", "method": {"name": "r²SCAN+rVV10 by independent particles, moved to HSE06's gap, without excitons, local fields, phonons or spin–orbit coupling", "program": "dft", "known_error": "In our tests on 54 crystals with direct gaps over 1.2 eV, it missed the refractive index measured below the gap by 3% on average, while Abbe numbers were about a quarter too high, and absorption near the edge was often only half the measured."}, "notes": ["If p, d or f levels of Hg form a band edge, spin–orbit coupling mixes them, which can brighten a weak or forbidden transition, though not one that parity forbids, and can shrink the spread between polarisations.", "The onsets share the error of HSE06's gap. In our tests on 150 semiconductors to which it gave 1 to 4 eV, HSE06 missed the measured gap by 0.3 eV on average, and was up to about 1 eV too narrow in ionic ones.", "Coordinates of k are in the reciprocal axes of the conventional cell.", "The remaining notes are on the crystal's structure and ground state.", "The gap of a halide in r²SCAN+rVV10 is typically 25 to 35% too narrow, by our tests."], "caution": "The crystal's structure or ground state is in some doubt; see the notes after the results.", "structure": {"cell": {"a": 3.997, "b": 6.711, "c": 8.417, "alpha": 108.21, "beta": 96.29, "gamma": 105.24}, "sites": [["Hg", "2i", 0.0979, 0.4851, 0.3583], ["Hg", "2i", 0.3215, 0.1894, 0.9237], ["Br", "2i", 0.2201, 0.9589, 0.3172], ["F", "2i", 0.1928, 0.8017, 0.9144], ["F", "2i", 0.4622, 0.5014, 0.1793]], "relaxed_in": "r²SCAN+rVV10", "starting_structure": "a calculated one from the Alexandria database"}, "values": {"refractive_index_at_long_wavelengths": 2.11, "electronic_permittivity": 4.46, "refractive_index_at_589_nm": 2.22, "refractive_index_at_589_nm_by_polarisation": {"at 12° from b": 2.07, "at 9° from a": 2.25, "at 13° from c": 2.33}, "birefringence_at_long_wavelengths": 0.203, "birefringence_at_589_nm": 0.254, "abbe_number": 13, "onset_of_direct_absorption_at_1_per_μm_eV": 3.22, "onset_above_band_gap_eV": 0.41, "onset_of_direct_absorption_at_10_per_μm_eV": 3.53, "direct_absorption_at_589_nm_per_μm": 0, "efficiency_of_an_ideal_solar_cell_0.5_μm_thick_by_direct_absorption_percent": 2.8}, "ground_state": {"method": "r²SCAN+rVV10", "program": "dft", "energy_above_hull_meV_per_atom": 20, "magnetic_order": "none"}, "notes_on_the_results": {"notes": ["Every transition is moved up by 0.79 eV, which makes the least direct gap 3.01 eV, as in HSE06. The band gap in HSE06 is 2.80 eV, and without phonons nothing is absorbed between the two.", "The transition across r²SCAN+rVV10's least direct gap, at a point near k = (0.02, 0, −0.42), is weak: its Kane energy 2|p|²/m is 0.06 eV, as a mean over polarisations. The first transition at that point whose mean Kane energy is 1 eV or more lies 0.89 eV higher.", "Some polarisation reaches 1 per μm at 3.05 eV, and at 3.43 eV all of them do, a spread of 0.38 eV. The first polarisation lies at 8° from a and the last nearly perpendicular to the ac plane, 87° apart.", "Up to 10 eV, the mean ε₂, smoothed by 0.1 eV, has peaks of 4.4 at 4.1 eV, 4.6 at 5.0 eV, 3.9 at 6.4 eV and 3.7 at 7.1 eV.", "Sunlight (AM1.5G) offers 3.1 mA/cm² above the band gap of 2.80 eV, of which a film 500 nm thick on a mirror, with no reflection at its front, absorbs 1.2 by direct transitions. With only the radiative loss of a perfect absorber with that gap, a film's efficiency would be 2.8%.", "The remaining notes are on the crystal's structure and ground state.", "The crystal's relaxation moved far from the starting structure.", "The crystal's strongest bonds, judged by their lengths, formed chains before its relaxation, and now form a three-dimensional network."]}, "run_times": {"this_property": ["HSE06 single point with band energies (10 atoms, 72 k-points, bands at 9 k-points): 47 s on 16 vCPUs (Intel Xeon).", "r²SCAN+rVV10 single point with independent-particle optics (10 atoms, 84 k-points, 101 bands, k·p interpolation between the k-points): 86 s on 4 vCPUs (Intel Xeon).", "r²SCAN+rVV10 single point with independent-particle optics (10 atoms, 84 k-points, 1 k-point for the optics, 17 empty bands): 44 s on 4 vCPUs (Intel Xeon).", "Together these used 21 vCPU-minutes."]}}